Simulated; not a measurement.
{"material": "amorphous Mg₀.₇Hf₀.₃O₁.₃ on monolayer MoS₂", "family": "amorphous insulators on monolayer channels", "design": {"channel": "MoS2", "host": "Mg", "guest": "Hf", "share": 0.3, "nitrogen": 0}, "what": "band alignment of amorphous Mg₀.₇Hf₀.₃O₁.₃ and monolayer MoS₂, as the mean of 16 stacks", "method": "A stack is periodic, with one perfect trigonal prismatic sheet of 12 formula units between the two faces of a film of the insulator. The film was melted and quenched alone by the learned potential PET-MAD, with every mass set to 25 u, and four hydrogens on each face, which extra anions balance (two H₂O in an oxide). Restraints kept it within 21 Å, the anions apart, and each hydrogen on an anion near its face. That potential, with D3's dispersion, laid the sheet on the film and set the stack's height. Then r²SCAN+rVV10 relaxed its atoms for up to about eight steps at Γ, and r²SCAN at one other k-point lined up the sheet and the film's middle by the potentials at their atoms. The insulator's edges are medians over 6 cells of the glass alone, which PET-MAD quenched and r²SCAN relaxed. They are from PBE0 with 1/ε∞ of exact exchange, in one snapshot of PET-MAD's zero-point and 300 K vibrations. The sheet is cut from the 2H crystal, as r²SCAN+rVV10 relaxes that. Its edges are the free sheet's in HSE06, each moved as spin–orbit coupling moves r²SCAN's. The code is our DFT code, but for the crystal, the spin–orbit shifts and the glass's ε∞, which are VASP's. The optical permittivity is from r²SCAN in VASP.", "check_against_measurements": {"summary": "This method failed its check, against 20 barriers for holes by photoemission on MoS₂ and WS₂ of one or more layers. A change of insulator was 1.31 eV off (root mean square), where 0.5 was allowed and predicting no change gives 1.28. The values were 1.0 eV off, and the worst, one each of TiO₂ and ZnO, 2.5 eV. Three changes of channel on silica were 0.95 eV off, against 0.57. Six conduction edges by internal photoemission were from 0.4 eV too low to 1.4 eV too high. These figures are from before hydrogen was tethered to the anions in the melt. The channel's gap, which the barrier for electrons subtracts, is unchecked, as are the density, the permittivity and the bonds.", "properties": {}}, "caveats": ["The barriers rest on the dipoles of the film's faces, which the potential and the assumed amount of hydrogen set, and the standard errors leave that out. The potential feels no long-range field, and nothing keeps a film unpolarised. So a stack's barriers are for the film's middle, between faces whose own can differ by 2 eV. An insulator that is grown on a sheet may meet it quite differently, and its screening of the sheet's gap isn't included.", "A stack has a gap if r²SCAN gives it over 0.3 eV at its one k-point. The others are averaged in, and the mean is unsound if they are the majority.", "By our own rule, a cell is partly crystallised if its cations' strongest Bragg peak is over half a perfect crystal's. Glassy ones have 0.15 to 0.4 of it, and some lie between.", "The hybrid's gaps of these glasses can miss those of real films by about 2 eV either way. Silica's is 9.9 eV against a measured 8.9 (Afanas'ev and Stesmans, 2000).", "The quick quench leaves defects in some films, such as molecules of water, or silicon with under four anions."], "percent_of_stacks_with_a_gap": 100.0, "channel_gap_ev": 2.088, "values": {"electron_barrier_ev": 3.022, "hole_barrier_ev": 0.886, "insulator_gap_ev": 5.996, "density_g_cm3": 5.459, "optical_permittivity": 3.3}, "standard_errors_of_sampling": {"electron_barrier_ev": 0.092, "hole_barrier_ev": 0.098, "insulator_gap_ev": 0.057, "density_g_cm3": 0.02, "optical_permittivity": 0.01}, "standard_deviation_between_stacks_ev": 0.332, "with_the_glass_edges_from": {"r2scan": {"electron_barrier_ev": 2.407, "hole_barrier_ev": -0.442}, "hse06": {"electron_barrier_ev": 2.624, "hole_barrier_ev": 0.324}, "dielectric_dependent_pbe0_at_rest": {"electron_barrier_ev": 3.118, "hole_barrier_ev": 1.055}}, "partly_crystallised_but_counted_with_the_rest": {"stacks": "0 of 16", "cells_of_the_glass": "0 of 6"}, "estimate_for_four_sheets": {"how": "No such stack was calculated. Four free sheets' edges are placed by the potentials at their outermost sheet's atoms, in the monolayer's line-up. They are from a 6×6 k-mesh, which can widen the gap by about 0.1 eV.", "electron_barrier_ev": 3.03, "hole_barrier_ev": 1.426, "channel_gap_ev": 1.541}, "definitions": "The barrier for holes is the channel's valence edge less the insulator's, and that for electrons is the insulator's conduction edge less the channel's. By our own rule, the glass's valence edge passes over one filled level for every 20 anions, which in oxides usually puts it 0.2 to 0.7 eV under the highest, and with nitrogen can put it further. Its conduction edge passes over up to as many empty levels that are spread over fewer than ten atoms.", "run_times": ["r²SCAN and HSE06 on the channel in our DFT code, 2 runs (3 to 12 atoms): 8 to 30 s each on 16 vCPUs (AMD EPYC, Intel Xeon).", "melt, quench and vibrations of the glass with PET-MAD, 6 runs (115 atoms): 2,476 to 5,601 s each on 4 vCPUs (AMD EPYC).", "r²SCAN relaxation of the glass in our DFT code, 6 runs (115 atoms): 113 to 581 s each on 16 vCPUs (AMD EPYC, Intel Xeon).", "levels of the glass in our DFT code, once with HSE06 and twice with dielectric-dependent PBE0, 6 runs (115 atoms): 352 to 670 s each on 16 vCPUs (AMD EPYC, Intel Xeon).", "melt and quench of the film with PET-MAD, 16 runs (141 atoms): 2,370 to 2,700 s each on 4 vCPUs (AMD EPYC).", "relaxation of the sheet on the film with PET-MAD and D3, 16 runs (177 atoms): 572 to 743 s each on 4 vCPUs (AMD EPYC).", "r²SCAN+rVV10 relaxation of the stack in our DFT code, 16 runs (177 atoms): 87 to 175 s each on 16 vCPUs (AMD EPYC, Intel Xeon)."]}